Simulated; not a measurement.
{"formula": "NiPt2Cu2", "space_group": "C2/m", "property": "relaxed structure and formation energy", "method": {"name": "r²SCAN", "program": "dft", "known_error": "On magnetic metals in our tests, it missed measured formation enthalpies by 0.08 eV per atom and volumes by 2% on average. Its competing phases and elements may have used any of our builds. Put on one zero, their energies agreed within 0.13 meV per atom in nine of ten, but about one magnetic run in fifty ended in another state."}, "notes": ["A learned potential took the relaxation's first steps, and DFT finished it. No distortion of lower symmetry was looked for, except any that an order of spins or orbitals brings, so the crystal may be unstable against one.", "The values with spin–orbit coupling rest on a further run, with no atom moved and the spins started along c. All the others leave it out.", "The hull is built from a list of measured and predicted phases of these elements, in the same method. Most of those were relaxed by a learned potential and then loosely by DFT, which in a few left the potential's cell as it was.", "In our tests the cohesive energies of 22 transition metals missed by 0.4 eV per atom on average, and a compound carries its elements' errors in proportion.", "The states at the Fermi level are averaged over about 0.1 eV.", "The formation energy is relative to ferromagnetic fcc Ni, fcc Pt and fcc Cu.", "Our list of phases has no other structure of this formula, so none was compared.", "r²SCAN can give a metal moments that are too large, or that the real one lacks, and can choose the wrong order."], "structure": {"cell": {"a": 8.161, "b": 3.786, "c": 5.773, "beta": 133.15}, "sites": [["Ni", "2a", 0, 0, 0], ["Pt", "4i", 0.4048, 0, 0.1982], ["Cu", "4i", 0.1967, 0, 0.5921]], "relaxed_in": "r²SCAN", "before_relaxation": {"source": "a calculated one from the Alexandria database", "space_group": "C2/m", "cell": {"a": 8.238, "b": 3.805, "c": 5.813, "beta": 132.79}, "sites": [["Ni", "2a", 0, 0, 0], ["Pt", "4i", 0.4038, 0, 0.1971], ["Cu", "4i", 0.1977, 0, 0.5924]]}}, "values": {"formation_energy_eV_per_atom": -0.109, "energy_above_hull_meV_per_atom": 47, "cohesive_energy_eV_per_atom": 4.87, "band_gap_eV": 0.0, "states_at_fermi_level_per_eV_per_atom": 0.62, "unenhanced_sommerfeld_coefficient_mJ_per_K2_per_mol_of_atoms": 1.45, "density_g_per_cm3": 14.7, "volume_Å3_per_atom": 13.01, "magnetic_order": "ferromagnetic", "kind_of_order_is_decided_in_this_method": true, "net_moment_μB_per_formula_unit": 1.16, "formation_energy_with_spin_orbit_eV_per_atom": -0.101, "band_gap_with_spin_orbit_eV": 0.0, "states_at_fermi_level_with_spin_orbit_per_eV_per_atom": 0.62, "dimensions_of_bonding": 3, "is_polar": false, "nearest_neighbours_Å": {"Pt–Cu": 2.58, "Ni–Pt": 2.59}, "neighbours": {"Ni": "6 Pt (4 at 2.59 and 2 at 2.66 Å) and 6 Cu (2 at 2.60 and 4 at 2.70 Å) [cuboctahedron]", "Pt": "6 Cu (1 at 2.58, 3 at 2.65 and 2 at 2.67 Å), 3 Ni (2 at 2.59 and 1 at 2.66 Å) and 3 Pt (1 at 2.67 and 2 at 2.70 Å) [cuboctahedron]", "Cu": "6 Pt (1 at 2.58, 3 at 2.65 and 2 at 2.67 Å), 3 Cu at 2.60 Å and 3 Ni (1 at 2.60 and 2 at 2.70 Å) [cuboctahedron]"}, "shortest_distances_of_other_pairs_Å": {"Ni–Ni": 3.79}, "lowest_mixture_of_other_formulas": [{"formula": "PtCu", "space_group": "R-3m", "share_of_atoms": 0.6, "formation_energy_eV_per_atom": -0.184, "structure_is_from": "the Materials Project"}, {"formula": "Ni3Pt", "space_group": "Pm-3m", "share_of_atoms": 0.267, "formation_energy_eV_per_atom": -0.09, "structure_is_from": "the Materials Project"}, {"formula": "PtCu3", "space_group": "Pm-3m", "share_of_atoms": 0.133, "formation_energy_eV_per_atom": -0.158, "structure_is_from": "the Materials Project"}], "energy_above_that_mixture_meV_per_atom": 47}, "run_times": {"relaxation_and_ground_state": ["The learned potential PET-OMat, first guess at the structure, which DFT may not use (5 atoms): 8 s on 4 vCPUs (AMD EPYC).", "r²SCAN single point, 3 runs (5 atoms): from 9 s (144 k-points, spin-polarised) to 25 s (768 k-points, spin-polarised, light settings) on 4 vCPUs, summing to 46 s.", "r²SCAN single point, 9 runs (spin-polarised): from 10 s (10 atoms, 384 k-points, light settings) to 33 s (20 atoms, 192 k-points, light settings) on 16 vCPUs (AMD EPYC), summing to 2.8 min.", "r²SCAN relaxation, 2 runs (spin-polarised, 5 steps): 13 s (5 atoms, 640 k-points) and 27 s (10 atoms, 648 k-points) on 16 vCPUs (AMD EPYC).", "r²SCAN single point with band energies (5 atoms, 1,296 k-points, bands at 814 k-points, spin-polarised): 23 s on 16 vCPUs (Intel Xeon).", "r²SCAN single point with density of states (5 atoms, 300 k-points, 2,400-point k-mesh for the density of states, spin-polarised): 11 s on 16 vCPUs (AMD EPYC).", "r²SCAN+SOC single point with density of states (5 atoms, 300 k-points, 2,400-point k-mesh for the density of states): 31 s on 16 vCPUs (AMD EPYC).", "Together these used 77 vCPU-minutes."]}}